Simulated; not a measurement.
{"material": "amorphous SiO₂/largely crystalline HfO₂ with an oxide layer of 50% In and 50% Na", "family": "dipole layers between amorphous silica and largely crystalline hafnia", "design": {"dopant": "Na", "codopant": "In", "share": 50}, "added_cations_1e14_per_cm2": {"In": 3.63, "Na": 3.63}, "method": "Learned potentials made this structure. NEP89 quenched the two films, and PET-MAD relaxed them, and then, with every mass set to 25 u, melted the middle of the stack at 5000 K, held it at 3200 K for 4.5 ps, cooled it to 1400 K in 9 ps and then to 100 K, and relaxed it. r²SCAN at 500 eV (PAW, Γ point, dipole correction) then relaxed it for up to 12 steps, towards 0.12 eV/Å. Atoms tagged 0 stayed where the potentials put them, and those tagged 2 moved as one body. The undoped stacks' and crystalline oxides' values were calculated beforehand in the DFT code, with the same PAW files. A threshold shift is the vacuum step of a blank, which is the same stack with a layer of HfO₂, less this stack's.", "check_against_measurements": "This method missed its check: for six elements, differences between mean shifts were 0.32 V off, where 0.25 was allowed and predicting no change gives 0.44. That supports a large change's direction, and not its size. The other quantities are unchecked. No measured shift was compared for In. No measured shift was compared for Na.", "limits": "There is no silicon channel, gate metal or fixed charge, and the layer was put at the interface by hand. The potentials have no explicit long-range electrostatics. PET-MAD's energies favour large dipoles more than r²SCAN's do, so it probably exaggerates differences between layers. The slab's free faces can set its gap. The melt's height is fixed by an assumed volume for each oxide, which the added thickness mostly repeats.", "note": "This is one small glass. Its step scatters from glass to glass by 0.6 to 1.2 V, depending on the layer, so only the mean of many is a prediction. A state's shares are as the DFT code divides it among the atoms, and another division would give other shares.", "zero_of_the_shifts": "The blank only adds HfO₂ to HfO₂, which should shift nothing, yet its vacuum step lies 0.26 ± 0.05 V from that of the stack with no layer, for an unknown cause. So the zero of these shifts is unsure by about that much, and those from the blank were mostly more negative than the measured ones.", "threshold_shift_of_all_cells_V": {"mean": -0.918, "standard_error": 0.085, "cells": 128, "mean_from_the_stack_with_no_layer": -0.653}, "r2SCAN": {"vacuum_step_hafnia_less_silica_eV": -1.063, "slab_gap_eV": 3.133, "highest_filled_state_shares": {"Si": 0.0, "O": 0.93, "Hf": 0.05, "In": 0.0, "Na": 0.02}, "lowest_empty_state_shares": {"Si": 0.04, "O": 0.55, "Hf": 0.06, "In": 0.32, "Na": 0.04}, "threshold_shift_V": -0.41, "largest_force_left_eV_per_angstrom": 0.058, "dopants": {"In": {"effective_coordination_number": 4.63, "oxygen_bond_angstrom": 2.118, "share_of_its_oxygens_on_Si": 0.5, "share_of_its_oxygens_on_Hf": 0.56}, "Na": {"effective_coordination_number": 4.09, "oxygen_bond_angstrom": 2.399, "share_of_its_oxygens_on_Si": 0.53, "share_of_its_oxygens_on_Hf": 0.47}}, "Si_O_Si_bridges": 44, "oxygens_on_one_Si": 8, "O_O_bonds": 0}, "structure_from_the_learned_potentials": {"cell_angstrom": [10.5, 10.5, 28.0], "elements": "Si Si O O O O O Si O O Si O O O Si O O O Si O O Si Si O O O O Si O O O O Si O Si O Si O Si O O O O O Si O Si Si Si O O Si Si O O O O O O Si O O O O O Si O Si Si O Si O O O O Hf O Hf Hf Hf O O O O O O Hf Hf Hf O O O Hf Hf Hf O O O O O Hf O O O O Hf Hf O O Hf O Hf O O O Hf Hf O O O Hf Hf O O Hf O Hf Hf O Hf O Hf O O O O O O O O O O O O In O O Na Na In O In O O Na O O In Na O", "tags": "0001110101000000110010010001101100011110110111111000000001011011000101102221221221121121121221121121222211112222121212121211112221221111111122221111111111111111", "positions_angstrom": [[7.484, 8.54, 5.966], [7.099, 0.85, 5.955], [1.597, 6.34, 5.624], [3.292, 1.472, 10.258], [5.832, 3.667, 11.735], [8.622, 9.828, 11.17], [4.735, 9.194, 8.633], [1.812, 7.825, 10.844], [6.748, 2.186, 5.089], [0.366, 0.784, 10.733], [2.865, 2.581, 6.091], [6.34, 3.605, 7.199], [8.898, 7.745, 6.013], [1.711, 3.65, 5.655], [1.023, 4.974, 6.266], [5.766, 0.5, 6.855], [4.808, 6.067, 11.19], [4.817, 7.608, 13.324], [5.43, 6.338, 5.73], [4.28, 2.982, 5.451], [6.998, 1.271, 11.768], [6.027, 9.98, 8.105], [9.657, 0.68, 7.785], [9.702, 3.094, 11.164], [5.428, 6.012, 7.345], [2.886, 7.628, 7.581], [1.308, 4.886, 7.868], [5.211, 4.607, 10.582], [1.739, 6.549, 9.874], [9.919, 5.189, 6.074], [6.772, 0.24, 9.34], [8.533, 5.435, 12.167], [6.574, 5.019, 7.982], [10.076, 2.051, 8.58], [5.82, 3.424, 5.658], [1.483, 3.135, 9.835], [7.121, 10.405, 10.9], [4.544, 1.493, 12.499], [3.957, 6.457, 12.555], [6.456, 7.503, 5.3], [2.049, 2.401, 12.604], [10.06, 5.283, 10.032], [7.07, 8.876, 7.515], [2.576, 7.293, 12.175], [5.968, 2.263, 12.522], [6.447, 4.927, 9.573], [9.817, 4.708, 11.579], [2.991, 1.357, 11.886], [10.064, 9.9, 10.441], [3.097, 2.569, 7.691], [2.08, 8.963, 5.495], [1.762, 10.338, 6.325], [2.645, 7.499, 5.976], [8.332, 1.097, 6.975], [2.472, 10.2, 7.769], [7.482, 9.965, 5.155], [10.321, 6.966, 8.025], [2.75, 8.864, 10.048], [4.007, 6.961, 5.287], [0.603, 5.87, 8.973], [2.708, 10.335, 12.405], [2.395, 1.121, 5.571], [9.677, 9.945, 8.858], [4.004, 3.941, 9.755], [0.201, 0.15, 6.655], [9.241, 6.435, 6.903], [7.943, 5.784, 7.595], [0.125, 2.294, 10.113], [3.154, 8.936, 8.503], [0.374, 8.587, 11.001], [2.965, 2.769, 9.306], [5.884, 4.93, 5.002], [5.404, 4.08, 20.981], [5.406, 7.581, 20.975], [7.932, 0.587, 21.175], [2.644, 9.074, 17.539], [7.929, 7.585, 21.172], [4.148, 0.58, 22.558], [5.431, 0.722, 18.754], [9.397, 4.083, 22.57], [2.678, 7.577, 21.165], [4.376, 1.209, 16.911], [3.404, 7.126, 18.232], [0.157, 0.593, 20.977], [0.885, 5.855, 19.184], [6.167, 7.679, 17.27], [4.149, 4.078, 22.564], [10.26, 3.822, 18.842], [5.599, 8.132, 15.276], [5.438, 2.332, 22.938], [8.698, 5.52, 15.555], [0.153, 4.08, 20.987], [9.398, 7.584, 22.559], [7.57, 5.719, 17.0], [10.417, 7.717, 18.824], [2.998, 2.326, 22.993], [4.131, 9.564, 18.81], [6.167, 4.064, 16.945], [0.189, 9.335, 22.921], [2.347, 5.603, 15.442], [1.566, 9.331, 21.454], [0.155, 7.579, 20.977], [2.682, 0.583, 21.168], [2.999, 9.328, 22.979], [9.574, 9.632, 18.209], [0.294, 0.638, 18.832], [5.444, 3.924, 18.826], [9.497, 2.024, 18.523], [8.248, 5.838, 22.992], [9.401, 0.584, 22.562], [5.408, 0.59, 20.979], [1.562, 2.33, 21.467], [3.806, 5.064, 13.331], [5.437, 9.331, 22.926], [6.608, 2.339, 19.365], [6.814, 5.833, 21.464], [2.76, 2.468, 17.549], [7.929, 4.084, 21.184], [4.103, 2.323, 19.069], [2.999, 5.833, 22.99], [5.155, 7.701, 18.96], [6.816, 9.335, 21.462], [1.109, 3.903, 17.331], [8.656, 7.302, 18.005], [7.766, 9.125, 17.446], [1.469, 2.315, 19.34], [4.146, 7.578, 22.554], [1.561, 5.828, 21.466], [8.25, 9.334, 22.99], [2.072, 5.754, 17.376], [0.188, 5.835, 22.938], [6.814, 2.334, 21.469], [3.769, 8.754, 15.98], [5.419, 10.072, 14.363], [6.636, 9.324, 19.3], [1.339, 9.246, 19.351], [6.128, 5.843, 19.272], [7.507, 8.792, 15.517], [6.837, 0.449, 17.228], [3.666, 4.454, 17.753], [8.25, 2.333, 22.998], [5.437, 5.832, 22.93], [0.19, 2.33, 22.941], [2.678, 4.079, 21.181], [1.99, 4.074, 13.853], [1.745, 0.535, 17.304], [8.644, 4.698, 18.341], [9.967, 6.444, 14.076], [2.894, 0.598, 14.858], [5.936, 1.196, 15.529], [6.364, 2.588, 14.062], [4.46, 4.655, 15.557], [5.882, 6.102, 15.254], [1.096, 7.666, 17.194], [7.286, 7.054, 11.228], [0.532, 4.938, 12.662], [6.163, 9.204, 11.359], [4.579, 9.569, 12.552], [7.408, 4.709, 13.932], [3.11, 2.978, 15.413]]}, "structure_after_r2SCAN": {"cell_angstrom": [10.5, 10.5, 28.0], "elements": "Si Si O O O O O Si O O Si O O O Si O O O Si O O Si Si O O O O Si O O O O Si O Si O Si O Si O O O O O Si O Si Si Si O O Si Si O O O O O O Si O O O O O Si O Si Si O Si O O O O Hf O Hf Hf Hf O O O O O O Hf Hf Hf O O O Hf Hf Hf O O O O O Hf O O O O Hf Hf O O Hf O Hf O O O Hf Hf O O O Hf Hf O O Hf O Hf Hf O Hf O Hf O O O O O O O O O O O O In O O Na Na In O In O O Na O O In Na O", "tags": "0001110101000000110010010001101100011110110111111000000001011011000101102221221221121121121221121121222211112222121212121211112221221111111122221111111111111111", "positions_angstrom": [[7.484, 8.54, 5.966], [7.099, 0.85, 5.955], [1.597, 6.34, 5.624], [3.149, 1.349, 10.18], [5.779, 3.613, 11.755], [8.561, 9.818, 11.17], [4.735, 9.194, 8.633], [1.74, 7.802, 10.817], [6.748, 2.186, 5.089], [0.294, 0.768, 10.731], [2.865, 2.581, 6.091], [6.34, 3.605, 7.199], [8.898, 7.745, 6.013], [1.711, 3.65, 5.655], [1.023, 4.974, 6.266], [5.766, 0.5, 6.855], [4.678, 5.966, 11.147], [4.701, 7.458, 13.231], [5.43, 6.338, 5.73], [4.28, 2.982, 5.451], [6.897, 1.209, 11.817], [6.027, 9.98, 8.105], [9.657, 0.68, 7.785], [9.579, 3.068, 11.102], [5.428, 6.012, 7.345], [2.886, 7.628, 7.581], [1.308, 4.886, 7.868], [5.165, 4.524, 10.571], [1.689, 6.509, 9.876], [9.919, 5.189, 6.074], [6.742, 0.236, 9.356], [8.33, 5.388, 12.063], [6.574, 5.019, 7.982], [10.076, 2.051, 8.58], [5.82, 3.424, 5.658], [1.44, 3.139, 9.835], [7.053, 10.371, 10.919], [4.398, 1.424, 12.389], [3.787, 6.325, 12.495], [6.456, 7.503, 5.3], [1.872, 2.316, 12.454], [9.968, 5.266, 9.979], [7.07, 8.876, 7.515], [2.457, 7.25, 12.159], [5.813, 2.181, 12.52], [6.398, 4.896, 9.569], [9.639, 4.684, 11.507], [2.843, 1.254, 11.812], [9.992, 9.89, 10.427], [3.097, 2.569, 7.691], [2.08, 8.963, 5.495], [1.762, 10.338, 6.325], [2.645, 7.499, 5.976], [8.332, 1.097, 6.975], [2.472, 10.2, 7.769], [7.482, 9.965, 5.155], [10.321, 6.966, 8.025], [2.73, 8.813, 10.041], [4.007, 6.961, 5.287], [0.563, 5.84, 8.968], [2.573, 10.244, 12.355], [2.395, 1.121, 5.571], [9.621, 9.94, 8.842], [3.989, 3.814, 9.763], [0.201, 0.15, 6.655], [9.241, 6.435, 6.903], [7.943, 5.784, 7.595], [0.085, 2.286, 10.121], [3.154, 8.936, 8.503], [0.311, 8.573, 10.942], [2.905, 2.704, 9.299], [5.884, 4.93, 5.002], [4.86, 3.772, 20.886], [4.862, 7.273, 20.88], [7.388, 0.279, 21.08], [2.163, 8.772, 17.42], [7.385, 7.277, 21.077], [3.603, 0.272, 22.464], [4.921, 0.424, 18.67], [8.853, 3.775, 22.476], [2.133, 7.269, 21.071], [3.93, 0.956, 16.818], [2.93, 6.84, 18.118], [-0.387, 0.285, 20.882], [0.41, 5.548, 19.085], [5.7, 7.435, 17.198], [3.605, 3.77, 22.469], [9.785, 3.511, 18.717], [5.195, 7.939, 15.227], [4.893, 2.024, 22.843], [8.307, 5.303, 15.489], [-0.391, 3.773, 20.892], [8.854, 7.276, 22.464], [7.13, 5.463, 16.899], [9.948, 7.408, 18.727], [2.454, 2.018, 22.898], [3.634, 9.265, 18.693], [5.713, 3.759, 16.852], [-0.355, 9.027, 22.826], [1.998, 5.37, 15.361], [1.022, 9.023, 21.359], [-0.389, 7.271, 20.882], [2.137, 0.276, 21.073], [2.455, 9.02, 22.884], [9.119, 9.329, 18.121], [-0.169, 0.341, 18.728], [4.961, 3.628, 18.742], [9.04, 1.715, 18.356], [7.704, 5.531, 22.897], [8.857, 0.276, 22.467], [4.864, 0.283, 20.884], [1.018, 2.023, 21.372], [3.549, 4.936, 13.242], [4.893, 9.024, 22.831], [6.102, 2.035, 19.271], [6.27, 5.525, 21.369], [2.299, 2.184, 17.438], [7.385, 3.776, 21.089], [3.595, 2.022, 18.987], [2.455, 5.525, 22.895], [4.666, 7.413, 18.869], [6.272, 9.027, 21.368], [0.648, 3.612, 17.2], [8.168, 7.014, 17.949], [7.306, 8.861, 17.406], [0.973, 2.025, 19.238], [3.602, 7.27, 22.459], [1.017, 5.52, 21.371], [7.706, 9.026, 22.895], [1.615, 5.461, 17.282], [-0.356, 5.527, 22.843], [6.269, 2.026, 21.374], [3.31, 8.514, 15.864], [5.035, 9.932, 14.374], [6.13, 9.032, 19.229], [0.856, 8.934, 19.251], [5.636, 5.546, 19.174], [7.109, 8.536, 15.474], [6.363, 0.166, 17.18], [3.199, 4.163, 17.69], [7.706, 2.025, 22.903], [4.893, 5.524, 22.836], [-0.355, 2.022, 22.846], [2.134, 3.772, 21.086], [1.72, 3.92, 13.748], [1.29, 0.239, 17.209], [8.168, 4.384, 18.229], [9.655, 6.287, 14.092], [2.607, 0.276, 14.778], [5.562, 1.09, 15.518], [6.108, 2.47, 14.081], [4.089, 4.42, 15.501], [5.5, 5.882, 15.223], [0.616, 7.353, 17.079], [7.071, 7.005, 11.142], [0.32, 4.909, 12.612], [6.092, 9.158, 11.345], [4.442, 9.446, 12.469], [7.063, 4.651, 13.773], [2.751, 2.743, 15.303]]}, "run_times": ["melt and quench of 2 cells with the learned potential PET-MAD, 64 runs (160 atoms): 1,886 to 6,805 s each on 4 vCPUs (AMD EPYC, Intel Xeon).", "r²SCAN relaxation, 128 runs (160 atoms): 115 to 591 s each on 16 vCPUs (AMD EPYC, Intel Xeon).", "HSE06 single point, 4 runs (160 atoms): 429 to 851 s each on 16 vCPUs (AMD EPYC, Intel Xeon)."]}